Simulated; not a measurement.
{"formula": "Li4Y3BiS8", "space_group": "R-3m", "property": "refractive index and optical absorption", "method": {"name": "r²SCAN by independent particles, moved to HSE06's gap, without excitons, local fields, phonons or spin–orbit coupling", "program": "dft", "known_error": "In our tests on 54 crystals with direct gaps over 1.2 eV, it missed the refractive index measured below the gap by 3% on average, while Abbe numbers were about a quarter too high, and absorption near the edge was often only half the measured."}, "notes": ["If p, d or f levels of Bi form a band edge, spin–orbit coupling mixes them, which can brighten a weak or forbidden transition, though not one that parity forbids, and can shrink the spread between polarisations.", "The onsets share the error of HSE06's gap. In our tests on 56 compounds of Tl, Pb or Bi, HSE06 without spin–orbit coupling missed the measured gap by 0.5 eV on average, and was usually too wide.", "The remaining notes are on the crystal's structure and ground state.", "Without spin–orbit coupling, the gap in r²SCAN of a compound of Pb, Bi or Po can be far wider than the real one, as it is in PbTe and Bi₂Te₃.", "With spin–orbit coupling a gap in r²SCAN is usually too narrow, so it needn't be nearer the real one than the gap without."], "values": {"refractive_index_at_long_wavelengths": 2.46, "electronic_permittivity": 6.03, "refractive_index_at_589_nm": 2.6, "refractive_index_at_589_nm_by_polarisation": {"across c": 2.64, "along c": 2.51}, "birefringence_at_long_wavelengths": 0.106, "birefringence_at_589_nm": 0.132, "abbe_number": 13, "onset_of_direct_absorption_at_1_per_μm_eV": 3.55, "onset_above_band_gap_eV": 0.72, "onset_of_direct_absorption_at_10_per_μm_eV": 4.04, "direct_absorption_at_589_nm_per_μm": 0, "efficiency_of_an_ideal_solar_cell_0.5_μm_thick_by_direct_absorption_percent": 0.9}, "structure": {"cell": {"a": 7.86, "c": 18.608}, "sites": [["Li", "3a", 0, 0, 0], ["Li", "9e", 0.5, 0, 0], ["Y", "9d", 0.5, 0, 0.5], ["Bi", "3b", 0, 0, 0.5], ["S", "6c", 0, 0, 0.2494], ["S", "18h", 0.1637, 0.8363, 0.0823]], "relaxed_in": "r²SCAN", "starting_structure": "a calculated one from the Alexandria database"}, "ground_state": {"method": "r²SCAN", "program": "dft", "energy_above_hull_meV_per_atom": 3, "magnetic_order": "none"}, "notes_on_the_results": {"notes": ["Every transition is moved up by 0.55 eV, which makes the least direct gap 3.29 eV, as in HSE06. The band gap in HSE06 is 2.82 eV, and without phonons nothing is absorbed between the two. The calculated cell is nearly 4 copies of a smaller one, whose bands it folds together, so the least direct gap here may be an indirect gap of that smaller cell.", "The transition across r²SCAN's least direct gap, at Γ in this cell's folded zone, is weak: its Kane energy 2|p|²/m is 0.06 eV, as a mean over polarisations (0.10 across c and 0.00 along c). That is summed over the 2 transitions within about 0.03 eV of the lowest. The first transition at that point whose mean Kane energy is 1 eV or more lies 0.21 eV higher.", "Some polarisation reaches 1 per μm at 3.53 eV, and at 3.63 eV all of them do, a spread of 0.09 eV. By axis, it is first reached at 3.53 eV across c and 3.63 eV along c.", "Up to 10 eV, the mean ε₂, smoothed by 0.1 eV, has peaks of 12 at 4.9 eV, 8.7 at 6.9 eV and 6.6 at 8.2 eV.", "Sunlight (AM1.5G) offers 2.9 mA/cm² above the band gap of 2.82 eV, of which a film 500 nm thick on a mirror, with no reflection at its front, absorbs 0.4 by direct transitions. With only the radiative loss of a perfect absorber with that gap, a film's efficiency would be 0.9%.", "Spin–orbit coupling, which is left out, narrows the band gap by 0.35 eV, and may move the onsets by as much. The Abbe number would be lower, with the edge so near to blue light. A solar cell's efficiency could be far from this one."]}, "run_times": {"this_property": ["HSE06 single point with band energies (16 atoms, 3×3×3 k-mesh, bands at 4 k-points): 26 s on 16 vCPUs (Intel Xeon).", "r²SCAN single point with independent-particle optics (16 atoms, 4×4×4 k-mesh, 133 bands, k·p interpolation between the k-points): 70 s on 4 vCPUs (Intel Xeon).", "r²SCAN single point with independent-particle optics (16 atoms, 4×4×4 k-mesh, 1 k-point for the optics, 45 empty bands): 30 s on 4 vCPUs (Intel Xeon).", "Together these used 14 vCPU-minutes."]}}